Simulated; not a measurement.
{"what": "Modifying a surface, as before an etch: added HCl, on 4H-SiC(000-1), with one H on each top C atom", "coverage": "1 HCl molecule in the cell, which is 1.0 per nm², or 1/12 for each (1×1) cell of the unreconstructed face", "series": "The coverage changes, through 1, 2, 3, 4 and 6 in the cell.", "method": "Plane-wave PAW DFT in our DFT code, with a smooth cutoff centred on 570 eV, a Γ-centred 3×3 mesh, a dipole correction, and Gaussian smearing of 0.02 eV, extrapolated to zero. Slabs and gases were relaxed in r²SCAN+rVV10. RPBE, rev-vdW-DF2 and HSE06 are single points on the r²SCAN+rVV10 structures and lattice, and of those only rev-vdW-DF2 has dispersion. The cell keeps the untreated lattice, so a modified layer can be strained. Energies have no zero-point, thermal or spin–orbit terms, and none is a barrier. Each slab's energy had a search for lower electronic states, spin-polarised ones included (a lighter one in HSE06). Each gas is the lowest of a few shapes, in each functional's own lowest spin, which needn't be the measured ground state.", "starting_surface": "C₄₈H₂₄Si₄₈, over 98.3 Å². The slab was cut from the bulk crystal, with 4 bilayers and an H-capped back. The lowest bilayer and its H are held. It ends on a hexagonally stacked bilayer, which is one of this polytype's two sorts of terrace.", "search": "Basin hopping with short anneals, on the learned potentials PET-MAD-XS and PET-MAD-S (1.6), which have no spin, tried 4,597 structures, with the added atoms on the surface, in its bonds and beneath it. The lowest structures with other added elements were also tried here, first on a learned potential. The surface's own atoms could move, but none was added or lost. A structure didn't count if a molecule had come off (but for a hydride that hydrogen bonds hold), if two like added atoms had bonded, if one lay among the held atoms, or if it stood over 6 Å above the starting top. DFT calculated 1 of them and relaxed 1, with PET-MAD-S choosing the optimiser's steps. The lowest in this cell needn't be the real surface's form, nor one that it can reach.", "known_errors": "This kind's check against measurements passed for structures, and missed for energies and levels. In r²SCAN+rVV10, 25 bond lengths of adatoms on metals, Si and Ge were off by a mean 1.3% (0.03 Å), and the commonest site was right in all 30 layers, though for I on Ni(100) the lowest structure was a rebuilt one, and not the measured overlayer. It overbound H, O, Cl and I on metals by a mean 12% of the bond to the free atom (0.41 eV in 14 cases, against a mark of 8%), and by 28% in the four with a halogen. On those 14, rev-vdW-DF2 erred by 12% and RPBE by 5%. They take the lowest calculated coverage, which can be below the measured one. In r²SCAN+rVV10, eight changes of a work function, ionisation energy or electron affinity were off by a mean 38% (0.51 eV, against a mark of 25%), and 11 of 12 measured signs were right. The largest error was 87% (2.6 eV), for O on diamond, where the search found a rebuilt layer that the real surface needn't have. No binding energy was checked on a semiconductor. Against nine measured enthalpies of reactions among main-group gases, the bare electronic energies were off by a mean 2% (0.16 eV) in r²SCAN+rVV10, 8% in RPBE, 5% in rev-vdW-DF2 and 2% in HSE06. Against four of tungsten's fluorides, which also lack spin–orbit coupling, r²SCAN+rVV10 overbound by a mean 7% (0.9 eV). Removal energies haven't been checked against measurements, and aren't etch rates. They can jump by several eV between coverages, with how well the hole heals. Of about 1,600 whose remaining atoms another calculation also reached, a fifth were over 10% lower with the rest in its lowest known form. RPBE's removal energies can be far below the others'. In one test each on Si, TiN and HfO₂, relaxing the slabs in RPBE at its own volume raised them by 1, 5 and 19% (up to 0.65 eV), which closed under a fifth of that difference. A second search, twice as hard and from another seed, ended over 0.05 eV a cell above or below the first in 3 of 78 plain overlayers, and in 33 of 76 rebuilt layers. Those 33 differed by a median 3% of the mean reaction energy (0.04 eV), and four by over 10%. On the same structures and one k-point, VASP differed from our DFT code by a mean 0.7% in both 173 reaction energies (0.01 eV) and 100 removal energies (0.03 eV). Lower structures can still have been missed. A rebuilt layer's shift of levels depends on the structure that its search ended in, which all the methods share. In 76 such layers a second search moved it by a mean 22% (0.24 eV) in r²SCAN+rVV10, and by up to 2 eV, with a change of sign. It moved 78 plain overlayers' shifts by a mean 4%, and seven of those by 0.05 to 0.5 eV.", "lowest_structure_in_r²SCAN+rVV10": "Back bonds broken in the cell: 1. Added atoms that lie beneath a neighbour: 0. Still whole: 0 of the 1 HCl.", "reaction_energies_eV (negative is downhill)": [{"reaction": "HCl(g) → HCl(surface, split or whole)", "mean_from_the_starting_surface": {"r²SCAN+rVV10": -0.54, "RPBE": -0.13, "rev-vdW-DF2": -0.46, "HSE06": -0.26}, "methods_on_its_sign": "they agree"}], "taking_off_an_atom": {"about": "The energy to take one atom of the surface into the gas, alone or with ligands from within 5 Å. PET-MAD-S ranked up to 12 unlike atoms that have enough within that reach, mostly with only their own and the nearest others, and DFT relaxed what the easiest of those left behind. That had no further search, so each value is an upper bound on its reaction's energy in this cell. A lone atom was taken from a modified site. Bonds and moves are net changes, since a like atom can drop into the hole. Only these products were tried.", "from_this_surface": [{"leaves_as": "SiCl(g)", "its_unpaired_electrons_in_r²SCAN+rVV10": 1, "energy_eV": {"r²SCAN+rVV10": 8.9, "RPBE": 7.96, "rev-vdW-DF2": 8.8, "HSE06": 8.83}, "methods_on_the_sign": "they agree", "bonds_cut": {"C–Si": 3}, "its_ligands": "It had 1 of its 1 ligand already.", "atoms_tried": 2, "largest_move_of_the_rest_Å": 0.94, "with_the_rest_in_its_lowest_known_form": {"about": "Another calculation reached a lower structure of the remaining atoms, by taking SiH off the surface with added H (2 in the cell). Getting there from this one may take several hops, which weren't calculated.", "energy_eV": {"r²SCAN+rVV10": 8.77, "RPBE": 7.81, "rev-vdW-DF2": 8.61, "HSE06": 8.7}}}], "from_the_starting_surface": [{"leaves_as": "Si(g)", "its_unpaired_electrons_in_r²SCAN+rVV10": 2, "energy_eV": {"r²SCAN+rVV10": 12.43, "RPBE": 11.65, "rev-vdW-DF2": 12.36, "HSE06": 12.65}, "methods_on_the_sign": "they agree", "bonds_cut": {"C–Si": 4}, "atoms_tried": 1, "largest_move_of_the_rest_Å": 0.59, "with_the_rest_in_its_lowest_known_form": {"about": "Another calculation reached a lower structure of the remaining atoms, by taking SiH₄ off the surface with added H (4 in the cell). Getting there from this one may take several hops, which weren't calculated.", "energy_eV": {"r²SCAN+rVV10": 11.87, "RPBE": 10.19, "rev-vdW-DF2": 10.94, "HSE06": 11.71}}}]}, "the_modified_layer": {"about": "All in r²SCAN+rVV10, as means over each group. For the surface's own atoms, two numbers are the values before and after the modification. Bonds are judged by distance. A back bond joins two of the starting surface's atoms, other than H and terminal groups, and counts as broken once it's 25% longer or another atom has gone into it. ICOHP (more negative for a stronger covalent bond, and not a bond energy) and the bond order ICOBI come from our DFT code's own, still provisional projection, and compare only between bonds of the same elements. Bader's charges are left out where their basins are in doubt. Löwdin's depend on the projection, and show only trends.", "added_atoms": [{"atoms": "1 Cl, bonded to 1 Si", "height_over_those_Å": 2.12, "Bader_charge_e": -0.81, "Löwdin_charge_e": -0.34, "Cl–Si": {"length_Å": 2.124, "ICOHP_eV": -6.73, "ICOBI": 0.79}}, {"atoms": "1 H, bonded to 1 C", "height_over_those_Å": 1.09, "Bader_charge_e": -0.05, "Löwdin_charge_e": 0.15, "H–C": {"length_Å": 1.088, "ICOHP_eV": -9.03, "ICOBI": 0.87}}], "lowest_and_highest_added_atom_over_the_starting_top_Å": [-2.63, 1.61], "mean_distance_to_the_nearest_like_added_atom_Å": {"H": 10.65, "Cl": 10.65}, "the_surface's_atoms": [{"atoms": "1 C, bonded to 1 H of the added atoms", "rise_Å": -0.13, "Bader_charge_e": [-2.89, -2.15], "change_of_Löwdin_charge_e": 0.1, "back_bonds_an_atom": {"before": 4.0, "kept": 3.0, "broken": 1.0}, "kept_back_bonds": {"to": "Si", "length_Å": [1.884, 1.867], "ICOHP_eV": [-7.21, -7.36], "ICOBI": [0.825, 0.831]}}, {"atoms": "1 Si, bonded to 1 Cl of the added atoms", "rise_Å": 1.18, "Bader_charge_e": [2.91, 2.89], "change_of_Löwdin_charge_e": 0.01, "back_bonds_an_atom": {"before": 4.0, "kept": 3.0, "broken": 1.0}, "kept_back_bonds": {"to": "C", "length_Å": [1.873, 1.885], "ICOHP_eV": [-7.27, -7.3], "ICOBI": [0.843, 0.857]}}], "broken_back_bonds_in_the_cell": 1}, "levels_eV": {"about": "The edges are the highest filled and lowest empty levels on the mesh, from the vacuum over the top face. The whole slab's are often states of its untreated back, so the upper half's take only levels with a third or more of their weight above about the starting slab's middle, and can jump by 1 eV or more as a level crosses that share. They are a thin slab's, which may be surface states, and aren't the bulk's ionisation energy or electron affinity.", "edges": {"r²SCAN+rVV10": {"before": {"whole_slab": [-4.09, -1.16], "upper_half": [-4.09, -1.16]}, "after": {"whole_slab": [-4.84, -1.92], "upper_half": [-4.84, -1.92]}}, "HSE06": {"before": {"whole_slab": [-4.46, -0.96], "upper_half": [-4.46, -0.96]}, "after": {"whole_slab": [-5.23, -1.73], "upper_half": [-5.23, -1.73]}}}, "rise_of_the_vacuum_level_over_the_held_atoms'_potential": {"r²SCAN+rVV10": 0.74, "RPBE": 0.73, "rev-vdW-DF2": 0.71, "HSE06": 0.75}}, "other_structures": {"others_that_r²SCAN+rVV10_relaxed_to_within_0.01_to_0.2_eV_a_cell": 0}, "structure": {"about": "Relaxed in r²SCAN+rVV10, in Cartesian Å, and without its 60 deepest atoms.", "cell": [[10.652, 0.0, 0.0], [-5.326, 9.225, 0.0], [0.0, 0.0, 30.0]], "added": ["Cl 7.10 3.08 14.35", "H 7.10 3.07 10.11"], "others": ["H -2.41 5.06 12.82", "H 8.24 1.09 12.82", "H 4.81 3.07 12.82", "H 5.33 6.15 12.74", "H 5.33 0.00 12.74", "H 0.00 3.07 12.74", "H 2.66 7.68 12.74", "H 0.00 6.15 12.74", "H 2.66 1.53 12.74", "H 2.66 4.61 12.74", "H 0.00 0.00 12.74", "H -2.66 7.69 12.74", "Si 7.10 3.07 12.23", "C -2.63 4.67 11.81", "C 5.26 3.07 11.81", "C 8.02 1.48 11.81", "C 5.32 6.15 11.64", "C 0.00 3.07 11.64", "C 0.00 9.22 11.64", "C 2.66 7.69 11.64", "C -2.67 7.68 11.64", "C 2.67 1.54 11.64", "C 2.67 4.61 11.64", "C 10.65 0.00 11.64", "C 0.00 6.15 11.64", "Si 7.10 6.14 11.06", "Si 7.10 0.01 11.06", "Si 9.75 1.55 11.06", "Si -0.90 4.60 11.06", "Si 4.45 1.54 11.06", "Si 4.45 4.61 11.06", "Si 4.44 7.69 11.05", "Si 1.78 3.07 11.05", "Si -0.89 7.69 11.05", "Si 1.77 6.15 11.04", "Si 1.77 0.00 11.04", "C 7.10 6.14 9.17", "C -0.90 4.61 9.16", "C 4.44 1.54 9.16", "C 4.44 4.61 9.16", "C 7.10 0.01 9.16", "C 9.76 1.54 9.16", "C 1.77 3.07 9.15", "C 4.44 7.68 9.15", "C -0.89 7.69 9.15", "C 1.78 6.15 9.15", "C 1.78 0.00 9.15", "C 7.10 3.07 9.02", "Si -0.01 3.08 8.53", "Si 5.33 0.00 8.53", "Si 5.33 6.15 8.53", "Si 0.00 6.15 8.53", "Si 2.66 4.61 8.53", "Si 2.66 7.69 8.53", "Si -2.66 7.69 8.53", "Si 5.32 9.22 8.53", "Si 2.66 1.54 8.53", "Si -2.65 4.63 8.50", "Si 5.31 3.08 8.50", "Si 8.00 1.52 8.50"]}, "run_times": ["r²SCAN+rVV10 relaxation of the starting surface in our DFT code, with other functionals' single points (120 atoms): 1,054 s on 16 vCPUs (Intel Xeon).", "r²SCAN+rVV10 relaxations of a gas in our DFT code, with other functionals' single points, 3 runs (1 to 2 atoms): 291 to 470 s each on 8 vCPUs (AMD EPYC).", "relaxations with the treatment undone, on the learned potential PET-MAD-S (1.6): 37 s on 16 vCPUs (Intel Xeon 6975P-C).", "r²SCAN+rVV10 relaxations of the surfaces that products leave behind, in our DFT code, with other functionals' single points, 2 runs (119 to 120 atoms): 2,448 to 2,658 s each on 16 vCPUs (Intel Xeon).", "HSE06 single points in our DFT code, from r²SCAN+rVV10's states, 2 runs (120 to 122 atoms): 54 to 56 s each on one H100.", "basin hopping on the learned potentials PET-MAD-XS and PET-MAD-S (1.6), 2 runs (122 atoms): 1,189 to 1,826 s each on 16 vCPUs (AMD EPYC).", "r²SCAN+rVV10 relaxations of a coverage's candidates in our DFT code, with other functionals' single points (122 atoms): 472 s on 16 vCPUs (AMD EPYC).", "relaxations with a learned potential, and not DFT (122 atoms): 1 s on one shared H100.", "a look for atoms to remove, on the learned potential PET-MAD-S (1.6): 28 s on 16 vCPUs (AMD EPYC)."]}